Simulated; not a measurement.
{"formula": "MnAs3O9", "space_group": "C222_1", "property": "orbital make-up of the electronic states", "method": {"name": "r²SCAN+U (U = 1.7 eV on Mn), with Löwdin's projections of the states", "program": "our DFT code", "known_error": "In our tests on eleven compounds of Cr to Ni, VASP's U, which acts on other orbitals than our DFT code's, gave the d states 1 to 9 points more of the valence edge, in one made the lowest empty state another band's, and moved the d states' centre up by up to 0.4 eV and the anion's p down by up to 0.6 in the five where those were compared, while another choice of orbitals often changes a share by 10 to 60% of itself."}, "notes": ["Our DFT code projects the states on free atoms' orbitals, made orthogonal by Löwdin's method, and our own script averages over energy, so counts and shares are approximate.", "A shell's centre is the mean energy of the middle 80% of its filled states, over all its element's atoms, and its marks are the means around their 10% and 90% points. Its count includes its share of the bonds, so a formally empty shell has one too.", "What a shell has below the lowest energy that is counted, as in the 2s bands of N, O and F, is left out, so its count can be short.", "Energies are from the valence-band top, and states are counted down to −12 eV, or −17 for As 4s. A shell may have gaps between its marks, so its centre is a mean and needn't be a level. Weight in a distant band can pull a mark far out, and the centre too.", "The U lowers the filled states of the shell that it acts on and raises the empty ones, so these figures depend on its size.", "The shares of the highest filled and the lowest empty state are means over any states that are degenerate with them. Those within 0.3 eV can differ, since a flatter band nearby can outweigh that state.", "The rest of the states lies in shells that aren't named, such as most elements' outer s, or in no orbital, as between the atoms. Most metals' empty p shells aren't projected on, so their neighbours' counts and shares take in part of that weight.", "The remaining notes are on the crystal's structure and ground state.", "In our tests on oxides, the gap in r²SCAN with a U missed measured ones by 0.5 eV on average, and was about as often too wide as too narrow.", "r²SCAN+U can choose the wrong magnetic order, or give one to a crystal that really has none."], "caution": "The crystal's structure or ground state is in some doubt; see the notes after the results.", "structure": {"cell": {"a": 9.112, "b": 9.734, "c": 7.299}, "sites": [["Mn", "4a", 0.1833, 0, 0], ["As", "4a", 0.7452, 0, 0], ["As", "8c", 0.0162, 0.2967, 0.4642], ["O", "4b", 0, 0.3713, 0.25], ["O", "8c", 0.0205, 0.1306, 0.046], ["O", "8c", 0.1173, 0.3768, 0.9125], ["O", "8c", 0.1807, 0.3468, 0.5376], ["O", "8c", 0.1894, 0.0523, 0.6974]], "relaxed_in": "r²SCAN+U (U = 1.7 eV on Mn)", "starting_structure": "a calculated one from the Alexandria database"}, "values": {"filled_shells": {"Mn 3d": {"electrons_per_atom": 4.8, "centre_eV": -3.54, "lower_mark_eV": -5.8, "upper_mark_eV": -1.1}, "As 4s": {"electrons_per_atom": 0.5, "centre_eV": -9.46, "lower_mark_eV": -11.1, "upper_mark_eV": -5.4}, "As 4p": {"electrons_per_atom": 1.2, "centre_eV": -5.51, "lower_mark_eV": -8.6, "upper_mark_eV": -2.2}, "O 2p": {"electrons_per_atom": 4.9, "centre_eV": -3.03, "lower_mark_eV": -7.2, "upper_mark_eV": -0.7}}, "shares_within_0.3_eV_of_the_valence_band_top_percent": {"O 2p": 78, "Mn 3d": 17, "As 4p": 1, "the rest": 3}, "shares_within_0.3_eV_of_the_conduction_band_bottom_percent": {"Mn 3d": 54, "O 2p": 31, "As 4p": 4, "As 4s": 3, "the rest": 8}, "shares_of_the_highest_filled_state_percent": {"O 2p": 76, "Mn 3d": 20, "As 4p": 1, "the rest": 3}, "shares_of_the_lowest_empty_state_percent": {"Mn 3d": 55, "O 2p": 29, "As 4p": 4, "As 4s": 3, "the rest": 8}}, "ground_state": {"method": "r²SCAN+U", "program": "our DFT code", "energy_above_hull_meV_per_atom": 121, "magnetic_order": "antiferromagnetic"}, "notes_on_the_results": {"notes": ["The remaining notes are on the crystal's structure and ground state.", "The electrons with a U may settle in several states, and this is the lowest that a search found in this cell."]}, "run_times": {"this_property": ["Our DFT code, r²SCAN+U single point with density of states (52 atoms, 75 k-points, 324-point k-mesh for the density of states, spin-polarised): 9.2 min on 16 vCPUs (AMD EPYC)."]}}